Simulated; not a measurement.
{"formula": "Ac2PH2Cl", "space_group": "P-3m1", "property": "refractive index and optical absorption", "method": {"name": "r²SCAN by independent particles, moved to HSE06's gap, without excitons, local fields, phonons or spin–orbit coupling", "program": "dft", "known_error": "In our tests on 54 crystals with direct gaps over 1.2 eV, it missed the refractive index measured below the gap by 3% on average, while Abbe numbers were about a quarter too high, and absorption near the edge was often only half the measured."}, "notes": ["The onsets share the error of HSE06's gap. In our tests on 150 semiconductors to which it gave 1 to 4 eV, HSE06 missed the measured gap by 0.3 eV on average, and was up to about 1 eV too narrow in ionic ones.", "The remaining notes are on the crystal's structure and ground state.", "The gap in r²SCAN is typically 20 to 30% too narrow, by our tests."], "structure": {"cell": {"a": 4.288, "c": 8.049}, "sites": [["Ac", "2d", "1/3", "2/3", 0.2313], ["P", "1a", 0, 0, 0], ["H", "2d", "1/3", "2/3", 0.7256], ["Cl", "1b", 0, 0, 0.5]], "relaxed_in": "r²SCAN", "starting_structure": "a calculated one from the Alexandria database"}, "values": {"refractive_index_at_long_wavelengths": 2.55, "electronic_permittivity": 6.5, "refractive_index_at_589_nm": 2.79, "refractive_index_at_589_nm_by_polarisation": {"across c": 2.83, "along c": 2.72}, "birefringence_at_long_wavelengths": 0.09, "birefringence_at_589_nm": 0.115, "abbe_number": null, "onset_of_direct_absorption_at_1_per_μm_eV": 2.62, "onset_above_band_gap_eV": 0.39, "onset_of_direct_absorption_at_10_per_μm_eV": 3.07, "direct_absorption_at_589_nm_per_μm": 0, "efficiency_of_an_ideal_solar_cell_0.5_μm_thick_by_direct_absorption_percent": 11.0}, "ground_state": {"method": "r²SCAN", "program": "dft", "energy_above_hull_meV_per_atom": 0, "magnetic_order": "none"}, "notes_on_the_results": {"notes": ["Every transition is moved up by 0.36 eV, which makes the least direct gap 2.23 eV, as in HSE06. That is also its band gap.", "The transition across r²SCAN's least direct gap, at Γ, is weak: its Kane energy 2|p|²/m is 0.59 eV, as a mean over polarisations (0.00 across c and 1.8 along c). The first transition at that point whose mean Kane energy is 1 eV or more lies 0.39 eV higher.", "Direct absorption that is under 1 per μm, but can still matter in a thick piece, begins at the least direct gap of 2.23 eV.", "Some polarisation reaches 1 per μm at 2.33 eV, and at 2.63 eV all of them do, a spread of 0.30 eV. By axis, it is first reached at 2.63 eV across c and 2.33 eV along c.", "Up to 9 eV, the mean ε₂, smoothed, has peaks of 7.5 at 3.4 eV and 10 at 5.5 eV.", "The mean index rises by 0.2702 from 656 to 486 nm, for an Abbe number of 6.6, which doesn't count, since the crystal absorbs at or near those wavelengths.", "Sunlight (AM1.5G) offers 10.1 mA/cm² above the band gap of 2.23 eV, of which a film 500 nm thick on a mirror, with no reflection at its front, absorbs 6.3. With only the radiative loss of a perfect absorber with that gap, a film's efficiency would be 11.0%."]}, "run_times": {"this_property": ["HSE06 single point with band energies (6 atoms, 81 k-points, bands at 3 k-points): 84 s on 16 vCPUs (Intel Xeon).", "r²SCAN single point with independent-particle optics, 2 runs (6 atoms, 196 k-points): 10 s (1 k-point for the optics, 35 empty bands) and 3.7 min (49 empty bands) on 4 vCPUs (Intel Xeon).", "Together these used 38 vCPU-minutes."]}}